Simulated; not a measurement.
{"material": "amorphous Zr₂Al₂O₇", "defect": "electrons trapped by the film itself, singly and as a closed-shell pair", "method": "These results are calculated by density functional theory, in the hybrid HSE06 unless a key names another functional. The film is modelled by 6 periodic cells, with no surface, which were chosen from 8 for a low energy and a wide gap. First the learned potential PET-MAD-S 1.6 quenched them from the melt at about 60 K/ps, with springs to keep hot anions from pairing. r²SCAN then aged each by keeping whichever of over 100 local disturbances lowered it, and r²SCAN+rVV10 relaxed it to zero stress. Plain r²SCAN then relaxed its atoms once more. Each site is one cell, with the deepest trap that was found in it at each charge. A pair can lie elsewhere than a single carrier, or switch several bonds, so U needn't be one trap's. Our plane-wave PAW DFT code relaxed each charge at fixed volume and spin, first in r²SCAN (500 eV) from distorted starts and from the neighbouring charges' structures, and then in HSE06 (450 eV) from the best of those, at Γ. Spin–orbit coupling and zero-point motion are left out. Charged cells have Kumagai and Oba's correction, and vertical levels that of Gake et al., both in our own code, with the film's dielectric constants from perturbation theory in r²SCAN, at Γ in one to three of its cells.", "known_error": "In our tests, mostly on vacancies, H and main-group guests in oxides and nitrides, a site's thermodynamic level in HSE06 moved by 0.05 eV in VASP at the same structures (root mean square), by 0.2 in a cell four times as large, and by 0.2 with 60% more starts, which moved a mean of six sites by 0.1. Most hardly moved, and a few by 1 eV or more. Those starts moved HSE06's vertical levels by 0.4 eV, and formation energies in both HSE06 and r²SCAN by 0.2, apart from two sites in Si₃N₄. Where we compared them, HSE06's gaps of such cells lay from about 1.5 eV under measured ones (SiO₂ and AlN) to about 1 over (Nb₂O₅), so whether a level near an edge is in a real film's gap isn't settled.", "check_against_measurements": "In HSE06, eleven vertical levels in amorphous oxides were 0.9 eV from measured absorption, photoemission and detrapping energies (root mean square), which misses our bar of 0.6, though an absorption also has the attraction that these leave out. The error in a change was 1.2 eV, against 2.1 for predicting none. HSE06's thermodynamic levels in two silicate glasses failed against redox potentials in melts: under 80% of pairs were in order, and changes were worse than predicting none. A melt compensates each charge and these cells don't, and the errors follow the defect's charge, by about 1 eV for each unit.", "definitions": "A level is the Fermi level at which two relaxed charges are equal in energy, whatever barrier lies between them. A vertical level keeps the atoms of its first charge, and has no attraction between electron and hole. Each method's edges are its own highest filled and lowest empty levels of the same cell with nothing added. They can be tail states, and they and the film's own traps can lie on the miscoordinated atoms that a fast quench leaves. U is the level at which a charge gains an electron less that at which it loses one. A carrier counts as spread if under about half of it lies in a sphere of 15 atoms' volume. So small a cell can't hold a shallow, hydrogen-like state. A state with no unpaired electron is spin-restricted. Each method has its own state of each charge, which is the lowest that it found, except that one with a spread carrier has to be 0.7 eV lower to count. Charges that weren't tried can be lower, as the film itself can trap further carriers. A bond is any contact within 0.45 Å of the covalent radii's sum that no third atom bridges at over 80°. An atom's spin or share is that in its Voronoi cell.", "charges_tried": ["0", "−1", "−2"], "site": "4 of 6", "the_host_cells_atoms_by_number_of_bonds_in_r2scan": {"Al": {"4": 10, "5": 8, "6": 2}, "O": {"2": 2, "3": 54, "4": 13, "5": 1}, "Zr": {"5": 1, "6": 8, "7": 10, "8": 1}}, "structure_before_relaxing_made_from_the_r2scan_host": {"lattice_angstrom": [[10.825, 0.363, -0.146], [0.36, 10.8, 0.11], [-0.147, 0.114, 10.931]], "positions_angstrom": {"Al1": [8.62, 1.6, 8.9], "Al2": [7.58, 10.21, 0.3], "Al3": [9.9, 3.07, 6.56], "Al4": [7.28, 7.01, 9.49], "Al5": [2.55, 7.29, 1.94], "Al6": [4.23, 2.61, 1.33], "Al7": [7.4, 5.77, 1.21], "Al8": [0.47, 0.32, 7.69], "Al9": [0.63, 0.97, 4.49], "Al10": [3.41, 1.1, 4.15], "Al11": [5.43, 6.5, 3.53], "Al12": [4.3, 4.5, 7.26], "Al13": [2.96, 9.18, 3.81], "Al14": [6.0, 3.12, 3.83], "Al15": [-0.04, 1.85, 0.77], "Al16": [7.26, 8.46, 2.86], "Al17": [5.66, 9.37, 5.38], "Al18": [8.4, 4.58, 8.65], "Al19": [2.14, 2.72, 6.81], "Al20": [8.94, 8.15, 7.1], "O21": [10.21, 2.54, 4.97], "O22": [6.53, 9.32, 1.5], "O23": [3.67, 8.76, 9.24], "O24": [0.43, 10.71, 1.55], "O25": [4.21, 10.71, 0.08], "O26": [4.81, 0.51, 8.17], "O27": [4.79, 2.16, 4.75], "O28": [2.15, 1.82, 5.27], "O29": [8.53, 4.0, 7.0], "O30": [3.69, 6.69, 3.3], "O31": [4.61, 6.11, 6.29], "O32": [0.76, 6.1, 5.64], "O33": [2.18, 10.78, 3.63], "O34": [6.29, 4.76, 0.22], "O35": [-0.23, 4.74, 3.29], "O36": [3.4, 4.2, 1.33], "O37": [8.05, 9.9, 3.7], "O38": [4.32, 10.17, 4.61], "O39": [8.63, 4.89, 4.64], "O40": [10.26, 11.22, 3.91], "O41": [4.17, 5.38, 8.77], "O42": [3.5, 7.03, 0.4], "O43": [6.34, 9.62, 10.0], "O44": [1.32, 6.0, 1.52], "O45": [7.97, 8.26, 8.53], "O46": [9.11, 2.29, 1.45], "O47": [7.23, 1.41, 7.67], "O48": [8.36, 7.0, 5.92], "O49": [5.66, 8.69, 7.03], "O50": [9.15, 9.68, 1.04], "O51": [2.59, 8.17, 5.22], "O52": [3.8, 2.76, 7.63], "O53": [1.46, 5.86, 9.66], "O54": [1.82, 1.6, 0.18], "O55": [6.36, 6.85, 2.08], "O56": [3.65, 8.99, 2.11], "O57": [10.57, 7.65, 7.48], "O58": [10.7, 8.15, 10.39], "O59": [1.82, 1.35, 8.07], "O60": [0.53, 3.49, 7.22], "O61": [8.59, 10.71, 9.57], "O62": [8.31, 6.47, 10.85], "O63": [1.35, 8.34, 2.83], "O64": [5.57, 7.18, 9.95], "O65": [4.28, 2.88, 10.47], "O66": [8.04, 4.44, 2.07], "O67": [5.87, 3.84, 6.74], "O68": [10.41, 8.63, 4.76], "O69": [6.79, 1.08, 0.3], "O70": [8.05, 3.19, 9.64], "O71": [8.78, 9.86, 6.69], "O72": [3.44, 1.49, 2.39], "O73": [2.33, 7.25, 7.62], "O74": [7.53, 2.31, 4.31], "O75": [1.0, 10.54, 6.13], "O76": [5.95, 4.93, 4.22], "O77": [0.12, 3.72, 0.63], "O78": [2.59, 4.58, 6.71], "O79": [10.08, 1.5, 10.01], "O80": [9.78, 1.59, 7.48], "O81": [2.48, 4.45, 4.0], "O82": [8.9, 7.62, 2.83], "O83": [6.11, 8.03, 4.27], "O84": [0.55, 2.24, 2.78], "O85": [1.88, 9.37, 0.04], "O86": [9.94, 5.39, 8.88], "O87": [7.17, 5.76, 8.25], "O88": [0.75, 9.53, 8.53], "O89": [5.77, 2.88, 2.13], "O90": [6.55, 10.82, 5.9], "Zr91": [4.49, 7.41, 8.03], "Zr92": [0.79, 5.48, 7.75], "Zr93": [1.76, 7.99, 9.61], "Zr94": [8.18, 0.37, 4.97], "Zr95": [7.35, 2.85, 0.66], "Zr96": [2.52, 10.81, 1.46], "Zr97": [4.41, 5.19, -0.19], "Zr98": [9.41, 3.4, 3.21], "Zr99": [10.46, 10.26, 10.58], "Zr100": [5.48, 1.82, 6.74], "Zr101": [9.79, 6.57, 4.32], "Zr102": [1.53, 4.06, 2.33], "Zr103": [7.21, 5.27, 6.0], "Zr104": [2.76, 5.99, 5.14], "Zr105": [10.26, 9.55, 2.82], "Zr106": [10.56, 6.12, 10.76], "Zr107": [4.77, 8.91, 11.19], "Zr108": [3.39, 1.39, 9.45], "Zr109": [0.95, 8.51, 6.37], "Zr110": [7.04, 10.16, 8.16]}}, "gap_in_hse06_ev": 5.17, "gap_in_r2scan_ev": 4.0, "levels": [{"charges": "0/−1", "above_valence_edge_in_hse06_ev": 4.54, "below_conduction_edge_in_hse06_ev": 0.63, "above_valence_edge_in_r2scan_ev": 3.69}, {"charges": "−1/−2", "above_valence_edge_in_hse06_ev": 4.7, "below_conduction_edge_in_hse06_ev": 0.48, "above_valence_edge_in_r2scan_ev": 3.9}, {"charges": "0/−2", "above_valence_edge_in_hse06_ev": 4.62, "below_conduction_edge_in_hse06_ev": 0.55, "above_valence_edge_in_r2scan_ev": 3.79}], "vertical_levels": [{"from_charge": "−1", "to_charge": "0", "above_valence_edge_in_hse06_ev": 3.33, "below_conduction_edge_in_hse06_ev": 1.85}, {"from_charge": "−1", "to_charge": "−2", "above_valence_edge_in_hse06_ev": 5.54, "below_conduction_edge_in_hse06_ev": -0.37, "notes_on_hse06": ["Here it lies within the conduction band."]}, {"from_charge": "−2", "to_charge": "−1", "above_valence_edge_in_hse06_ev": 3.77, "below_conduction_edge_in_hse06_ev": 1.4}], "u_by_charge_in_hse06_ev": {"−1": 0.15}, "states_in_hse06": [{"charge": "0", "unpaired_electrons": 0, "lowest_of_the_charges_tried_at_fermi_levels": "below 4.54 eV", "unpaired_electrons_tried_in_either_method": [0], "starts": {"HSE06": 1, "r²SCAN": 2}, "largest_force_ev_per_angstrom": 0.023}, {"charge": "−1", "unpaired_electrons": 1, "carriers": "bound", "lowest_of_the_charges_tried_at_fermi_levels": "above 4.54 eV and below 4.70 eV", "correction_included_in_hse06_ev": 0.11, "atoms_with_most_spin": [{"atom": "Zr91", "spin": 0.27, "bonds": "O at 2.06, O at 2.09, O at 2.14, O at 2.16, O at 2.22, O at 2.23 Å"}, {"atom": "Zr93", "spin": 0.21, "bonds": "O at 2.06, O at 2.06, O at 2.16, O at 2.20, O at 2.20, O at 2.22, O at 2.34 Å"}, {"atom": "Zr97", "spin": 0.17, "bonds": "O at 1.97, O at 2.01, O at 2.11, O at 2.15, O at 2.35, O at 2.58 Å"}], "other_minima": [{"uncorrected_energy_over_this_in_hse06_ev": 0.29, "unpaired_electrons": 1}, {"uncorrected_energy_over_this_in_hse06_ev": 0.57, "unpaired_electrons": 1}], "unpaired_electrons_tried_in_either_method": [1], "starts": {"HSE06": 6, "r²SCAN": 11}, "largest_force_ev_per_angstrom": 0.02, "relaxed_positions_of_atoms_that_moved_over_0.15_angstrom": {"O41": [4.29, 5.3, 8.69], "Zr93": [1.92, 7.97, 9.67]}}, {"charge": "−2", "unpaired_electrons": 0, "carriers": "bound", "lowest_of_the_charges_tried_at_fermi_levels": "above 4.70 eV", "correction_included_in_hse06_ev": 0.43, "trapped_pairs": [{"what": "a pair of electrons", "mainly_on": [{"atom": "Zr91", "share": 0.24, "bonds": "O at 2.11, O at 2.11, O at 2.15, O at 2.17, O at 2.23, O at 2.28 Å"}, {"atom": "Zr97", "share": 0.2, "bonds": "O at 1.97, O at 2.11, O at 2.14, O at 2.17, O at 2.33, O at 2.69, O at 2.73 Å"}, {"atom": "Zr93", "share": 0.2, "bonds": "O at 2.05, O at 2.10, O at 2.21, O at 2.22, O at 2.25, O at 2.26, O at 2.31 Å"}]}], "unpaired_electrons_tried_in_either_method": [0], "starts": {"HSE06": 1, "r²SCAN": 15}, "largest_force_ev_per_angstrom": 0.023, "relaxed_positions_of_atoms_that_moved_over_0.15_angstrom": {"O23": [3.74, 8.94, 9.24], "O41": [4.38, 5.26, 8.64], "O42": [3.49, 7.18, 0.49], "O53": [1.57, 5.73, 9.7], "O54": [1.73, 1.64, 0.3], "Zr91": [4.4, 7.3, 8.1], "Zr93": [2.02, 7.93, 9.7], "Zr97": [4.24, 5.37, -0.36]}}]}